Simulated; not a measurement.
{"formula": "C10H11NO8Zn", "space_group": "P2_1", "property": "band gap", "method": {"name": "HSE06, without phonons or spin–orbit coupling, but for the values that name the coupling", "program": "dft", "known_error": "In our tests on 150 semiconductors to which it gave 1 to 4 eV, HSE06 missed the measured gap by 0.3 eV on average, and was up to about 1 eV too narrow in ionic ones."}, "notes": ["HSE06's band edges were sought on its k-mesh, at points where the ground state's bands lie at or near their edges, and where its own levels pointed to a narrower gap. So a place that symmetry doesn't fix is usually taken from those bands, and is only rough.", "Coordinates of k are in the reciprocal axes of the conventional cell."], "values": {"band_gap_eV": 3.68, "gap_type": "direct", "valence_top_at": "near k = (0.5, 0.17, −0.5)", "conduction_bottom_at": "near k = (0.5, 0.17, −0.5)", "least_direct_gap_eV": 3.68, "band_gap_with_spin_orbit_eV": 3.68}, "structure": {"cell": {"a": 4.842, "b": 9.745, "c": 11.302, "beta": 95.07}, "sites": [["N", "2a", 0.1843, 0.0073, 0.2777], ["H", "2a", 0.0337, 0.1355, 0.7027], ["H", "2a", -0.0175, -0.0075, 0.2454], ["H", "2a", 0.0192, 0.0921, 0.0603], ["H", "2a", 0.1151, 0.2576, 0.6261], ["H", "2a", 0.0394, 0.9662, 0.4425], ["H", "2a", 0.1663, 0.3855, 0.3889], ["H", "2a", 0.2255, 0.1206, 0.4398], ["H", "2a", 0.5021, 0.0711, 0.677], ["H", "2a", 0.3499, 0.5493, 0.2008], ["H", "2a", 0.3686, 0.6624, 0.6453], ["H", "2a", 0.3595, 0.9016, 0.9619], ["Zn", "2a", 0.3457, 0.805, 0.2365], ["C", "2a", 0.0938, 0.8651, 0.7491], ["C", "2a", 0.1804, 0.295, 0.92], ["C", "2a", 0.2033, 0.1441, 0.0995], ["C", "2a", 0.2181, 0.0149, 0.4075], ["C", "2a", 0.3213, 0.248, 0.0359], ["C", "2a", 0.3129, 0.1119, 0.2144], ["C", "2a", 0.3365, 0.7856, 0.8003], ["C", "2a", 0.4553, 0.6826, 0.7353], ["C", "2a", 0.4479, 0.8186, 0.9143], ["C", "2a", 0.5261, 0.4378, 0.5409], ["O", "2a", 0.009, 0.8322, 0.6384], ["O", "2a", -0.0163, 0.9544, 0.8054], ["O", "2a", 0.0442, 0.7048, 0.3522], ["O", "2a", 0.0727, 0.7637, 0.0987], ["O", "2a", 0.312, 0.3677, 0.8509], ["O", "2a", 0.4203, 0.3499, 0.6055], ["O", "2a", 0.4327, 0.465, 0.4367], ["O", "2a", 0.4947, 0.6067, 0.2412]], "relaxed_in": "r²SCAN+rVV10", "starting_structure": "a measured one from the Crystallography Open Database"}, "ground_state": {"method": "r²SCAN+rVV10", "program": "dft", "energy_above_hull_meV_per_atom": 133, "band_gap_eV": 2.83, "magnetic_order": "none"}, "notes_on_the_results": {"notes": ["The valence bands are as high at the zone-boundary point k = (0.5, 0.5, 0), to within 0.01 eV.", "The conduction bands are as low at the zone-boundary point k = (0.5, 0, −0.5), to within 0.01 eV.", "Spin–orbit coupling doesn't change the gap in r²SCAN on this structure, and so is taken not to change HSE06's."]}, "run_times": {"this_property": ["HSE06 single point with band energies (62 atoms, 20 k-points, bands at 7 k-points): 56 s on 32 vCPUs (AMD EPYC).", "r²SCAN single point, 2 runs (62 atoms): 13 s (20 k-points) and 27 s (84 k-points) on 16 vCPUs (AMD EPYC).", "r²SCAN single point with band energies, 2 runs (62 atoms, 20 k-points): 31 s (bands at 36 k-points) and 46 s (bands at 76 k-points) on 16 vCPUs (AMD EPYC).", "r²SCAN+SOC single point with band energies (62 atoms, 20 k-points, with a search for the band edges over many further k-points): 2.8 min on 16 vCPUs (AMD EPYC).", "Together these used 1.8 vCPU-hours.", "Of these, the runs added for a study of the band edges with spin–orbit coupling (methods run: r²SCAN, r²SCAN+SOC) used 76 vCPU-minutes.", "A calculation may also rest on runs that weren't added for it."]}}